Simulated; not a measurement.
{"formula": "K4BeP2", "space_group": "R-3m", "property": "Bader charges", "method": {"name": "r²SCAN+rVV10, with Bader's analysis of the density", "program": "our DFT code", "known_error": "In our tests on over 100 crystals, our DFT code's and VASP's mean charges of an element differed by 0.01 e in the median, and by about 0.3 e at most, in perchlorates, where our DFT code's match a calculation with all the electrons."}, "notes": ["A Bader charge is not an oxidation state: in a salt it's usually smaller, and in an alloy it also counts how the atoms share the space.", "Our own script averages the atoms' charges, and gives any maximum of the density on a bond between two like atoms of a non-metal or metalloid to those atoms.", "The remaining notes are on the crystal's structure and ground state.", "The gap in r²SCAN+rVV10 is typically 20 to 30% too narrow, by our tests."], "values": {"mean_charges_e": {"K": 0.75, "Be": 1.5, "P": -2.25}, "mean_basin_volumes_Å3": {"K": 24.9, "Be": 4.2, "P": 55.8}}, "structure": {"cell": {"a": 5.529, "c": 25.056}, "sites": [["K", "6c", 0, 0, 0.2085], ["K", "6c", 0, 0, 0.3761], ["Be", "3a", 0, 0, 0], ["P", "6c", 0, 0, 0.0791]], "relaxed_in": "r²SCAN+rVV10", "starting_structure": "a measured one from the Crystallography Open Database"}, "ground_state": {"method": "r²SCAN+rVV10", "program": "our DFT code", "energy_above_hull_meV_per_atom": 0, "magnetic_order": "none"}, "notes_on_the_results": {"notes": ["The basins leave out 3% of the cell, where the density is under 0.001 electrons per bohr³."]}, "run_times": {"this_property": ["Our DFT code, r²SCAN+rVV10 single point with Bader charges (7 atoms, 196 k-points): 11 s on 4 vCPUs (AMD EPYC)."]}}